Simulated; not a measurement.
{"film": "amorphous In–Ga oxide (In:Ga = 1:5)", "defect": "an oxygen vacancy", "series": "Oxygen vacancies in amorphous In–Ga oxide (In:Ga = 1:5), from site to site", "method": "Plane-wave PAW DFT in our DFT code, at the one k-point (¼, ¼, ¼) and at the film's own fixed lattice. r²SCAN found the structures, with the middle of a smooth cutoff at 330 eV in the searches and then at 540 eV. HSE06, DD-PBE0 and HISS are single points at those structures, at 510 eV. DD-PBE0 has 1/ε∞ = 0.298 of exact exchange, by the film's calculated ε∞, and HISS is a double range-separated hybrid. An even number of electrons was relaxed without spin, and then tested for a lower magnetic state in r²SCAN, but in the hybrids only at saddles with a narrow gap. \"HSE06, relaxed\" is no single point, but has each structure converged again in HSE06. At each charge DFT relaxed starting structures about the site, and for a full shell that stayed there a learned potential proposed more. The lowest form at the site was taken, which needn't be the lowest in the cell. Where hops were searched, it then settled, step by step, into any lower minimum that it reaches with its electrons kept, either over less than 0.2 eV or, if that minimum is no hop away, by a way no higher than its lowest hop. Values are for the settled form unless they say otherwise. A vacancy lies at that O site of the perfect film which is left over when all O are matched to those by the least movement, so it can move while trapped electrons stay on some of the same metals. An ionised one often settles at another site, and its main level then includes that move. Annealing, which wasn't done, would let an ionised one find lower sites and the glass close up further about it, and so raise its levels. A formation energy has the Fermi level at the conduction edge, counts O from ½O₂ and H from ½H₂ at rest, and has Kumagai and Oba's correction for a charge's images. A level (q/q′) is the Fermi level at which those charges tie. Levels are counted from the same method's conduction edge in the perfect cell, with its atoms at rest, so a negative one is in the gap and a positive one in the band. That edge is at Γ, from a 2×2×2 mesh. Electrons that spread over more than a quarter of the atoms are the band's, and give no value. Atoms' shares and charges, lengths and harmonic wavenumbers are r²SCAN's. A free energy adds the ideal gas and three modes for each atom that comes or goes, and no other change in the film's vibrations or edges. To see whether the glass itself had relaxed, each full shell's form was undone, with any missing O put back in the best of up to 25 holes. A form one hop away wasn't, and may include such a gain. It's the end of one of the lowest few hops, and others may end lower. In, Ga and Zn count as bonded to O within 2.65, 2.35 and 2.5 Å, and to H within 2.45, 2.2 and 2.25. A bond to O is broken or made if it passes that by 0.15 Å on both sides. Coordinates are in Å from the O, the vacant site, the H or the middle of two H.", "film's_making": "The film is modelled by 8 cubic, periodic and stoichiometric cells of 180 atoms, with no surface and no hydrogen of their own. A learned potential cooled each from a melt, at 10 K/ps from 1,900 to 700 K, at no pressure. r²SCAN relaxed the cells to zero pressure, though a cube keeps a shear stress of about 1 GPa, and aged them: it put a vacancy (neutral, and +2) or a proton at each O, or a hydride beside each metal atom, relaxed, undid that and relaxed again, and kept any form that was over 0.04 eV lower with no O–O or metal–metal bond. A wider search can still find lower ones. A sputtered or ALD film isn't made so, and its structure may differ.", "known_errors": "At 34 sites r²SCAN's search was repeated with twice the effort and another seed. Of their 60 forms, 49 kept their energy within 0.05 eV. Seven came out lower, by up to 0.4 eV (about 30% of r²SCAN's gap), and four higher, by up to 0.75. Forms in five compositions were relaxed again in cells eight times as large, in r²SCAN at the lower cutoff and with no new search. Some bare vacancies then gave their electrons to the band, and fell by 0.4 to 1.5 eV (30% of r²SCAN's gap or more), so the small cell can hold forms that a film wouldn't. They were all three neutral ones whose filled level lay within 0.3 eV of the conduction edge, three of 13 from there to 0.7, and seven of nine at +1 within 0.6, but none of 13 deeper forms. With electrons kept at the defect, 39 levels moved by 0.05 eV (root mean square; 4% of that gap), and 81 formation energies by 0.06, but 20 others, in which more than five atoms move over 0.5 Å, by 0.18 (15%). At the same structures, 16 r²SCAN levels differed in VASP by 0.04 eV, and 40 formation energies by 0.07 (root mean squares; 3 and 5% of the gap). From each method's conduction edge, 29 levels lay on average 0.57 eV higher in r²SCAN than in the RPA with G₀W₀'s edge, and 0.40 higher in HSE06 (19 and 14% of G₀W₀'s gap). DD-PBE0's and HISS's differed from the RPA's by 2 and 5% of it (root mean squares), though their gaps are 17% wider. Where the ionised vacancy barely stays at its site, how far it settles depends on the search. ", "lab_check": "We found no measured thermodynamic level or formation energy of this defect in an amorphous film, so those and their trends with composition are unchecked. In crystalline ZnO, each method makes the vacancy deep, with no stable +1 charge, as is observed. Its filled level's depth there was 32% (1.0 eV) less than its absorption peak's energy in HSE06, which misses our bar of 0.8 eV, and 9 to 11% less in DD-PBE0 and HISS. With no bar set, 53 neutral vacancies' filled levels in amorphous InGaZnO₄ were compared with the mean optical depths of states in two sorts of transistor, which were put down to vacancies only by comparison with DFT. On average HSE06's were 17 and 31% too shallow, DD-PBE0's 36 and 13% too deep, and HISS's within 15%. HSE06's gap of amorphous InGaZnO₄ is 21% under measured ones, and DD-PBE0's and HISS's are 8 to 9% over.", "cell": {"atoms": "In12 Ga60 O108", "side_Å": 12.98, "film's_density_g/cm³": 5.5}, "site": "cell 8, site 111 (Ga3), an O that was chosen at random, apart from its cell's others", "that_O_in_the_perfect_film": {"its_metals_(and_how_many_O_each_has)": "Ga at 1.82 Å (4 O), Ga at 1.90 Å (5 O), Ga at 1.92 Å (5 O)", "Bader_charge_e": -1.33, "electron's_potential_energy_over_the_mean_at_O_eV": 0.07, "atoms_within_3.5_Å_xyz": "O 0.00 0.00 0.00; Ga -1.77 -0.42 -0.18; Ga 0.95 -1.07 1.26; Ga 0.45 1.76 -0.64; O 1.59 0.52 2.10; O 2.22 1.21 -0.99; O -1.35 2.16 -1.15; O -2.02 -0.35 -1.98; O -2.57 0.84 0.97; O 0.71 -2.79 0.46; O -0.42 -1.38 2.62; O 0.06 2.82 0.99; O 2.79 -1.07 0.67; O -2.31 -2.07 0.41; Ga 3.03 0.86 0.72; Ga 0.60 1.98 2.56; Ga -2.03 2.60 0.55"}, "cell's_gap_eV": {"r²SCAN": 1.92, "HSE06": 3.04, "DD-PBE0": 4.22, "HISS": 4.04, "HSE06, relaxed": 3.08}, "calculated_static_permittivity_in_the_correction": 11.8, "charges": [{"charge": "+2", "starting_structures": "28, of which 8 went to another place or bonding", "has_settled_at_another_O_site": {"its_metals_(and_how_many_O_each_has)": "Ga at 1.82 Å (4 O), Ga at 1.92 Å (5 O), Ga at 2.02 Å (5 O)", "Bader_charge_e": -1.32, "electron's_potential_energy_over_the_mean_at_O_eV": 0.36}, "from_the_chosen_site_Å": 2.69, "film's_change": {"furthest_move": "O by 2.00 Å", "move_over_0.5_Å": "5 O, 2 Ga and 1 In", "bonds_broken": "7 Ga–O", "bonds_made": "3 In–O and 4 Ga–O"}, "atoms_within_3.5_Å_xyz": "O 1.14 -1.03 -0.55; Ga -1.36 1.16 0.21; O -0.17 1.20 1.55; O -1.45 -0.04 -1.34; Ga -0.31 -2.02 -0.11; Ga 1.52 0.37 -1.65; O 1.28 1.89 -0.62; Ga 1.74 1.30 1.20; O -2.00 -1.84 0.72; O 1.72 -0.02 2.50; O -1.60 2.51 -1.04; Ga -1.08 1.40 -2.67; O 0.62 -2.86 1.37; O -2.83 0.93 1.33; O 0.50 0.53 -3.22; Ga 0.09 0.17 3.34; Ga -2.67 -0.73 2.11", "formation_energy_eV": {"r²SCAN": 3.24, "HSE06": 3.54, "DD-PBE0": 4.59, "HISS": 4.51, "HSE06, relaxed": 3.6}, "of_which_the_images'_correction_in_r²SCAN_eV": 0.37, "a_lower_form_one_hop_away": {"hop": "the vacancy moves", "barrier_in_r²SCAN_eV": 0.49, "formation_energy_eV": {"r²SCAN": 2.6, "HSE06": 2.81, "DD-PBE0": 3.85, "HISS": 3.79, "HSE06, relaxed": 2.85}}, "formation_energy_at_the_chosen_site,_before_it_settles_eV": {"r²SCAN": 3.51, "HSE06": 3.78, "DD-PBE0": 4.81, "HISS": 4.78, "HSE06, relaxed": 3.85}}, {"charge": "+1", "starting_structures": "8, of which 5 gave electrons to the conduction band", "trapped_electrons": {"of_the_highest_filled_level": "Ga with 3 O has 34% (and gains 0.47 e)"}, "film's_change": {"furthest_move": "O by 1.03 Å", "move_over_0.5_Å": "8 O, 5 Ga and 1 In", "bonds_broken": "1 In–O and 6 Ga–O", "bonds_made": "3 In–O and 7 Ga–O"}, "trapped_electrons'_Kohn–Sham_level_eV": {"r²SCAN": -0.34, "HSE06": -0.74, "DD-PBE0": -1.7, "HISS": -1.17, "HSE06, relaxed": -0.93}, "formation_energy_eV": {"r²SCAN": 4.15, "HSE06": 4.31, "DD-PBE0": 4.91, "HISS": 5.09, "HSE06, relaxed": 4.34}, "of_which_the_images'_correction_in_r²SCAN_eV": 0.08}, {"charge": "0", "starting_structures": "28, of which 5 gave electrons to the conduction band", "trapped_electrons": {"of_the_highest_filled_level": "Ga with 3 O has 26% (and gains 0.69 e), Ga with 4 O has 17% (and gains 0.49 e)", "closest_of_those_metals": "Ga–Ga at 2.55 Å, against 3.14 in the perfect film"}, "film's_change": {"furthest_move": "Ga by 0.86 Å", "move_over_0.5_Å": "1 Ga and 3 O", "bonds_broken": "3 Ga–O", "bonds_made": "2 In–O and 2 Ga–O"}, "atoms_within_3.5_Å_xyz": "Ga -1.38 -0.29 -0.15; Ga 0.29 1.59 -0.59; O 1.28 0.47 1.83; O 2.09 0.99 -0.98; Ga 1.30 -1.42 1.97; O -1.92 -0.32 -1.95; O -2.50 0.83 1.00; O 0.84 -2.69 0.57; O -1.49 2.28 -1.09; O -2.17 -1.97 0.39; O -0.04 2.84 1.07; O -0.49 -1.41 2.73; Ga 2.94 0.75 0.70; Ga 0.47 1.91 2.60; Ga -2.07 2.62 0.66; O 3.02 -1.11 1.14", "trapped_electrons'_Kohn–Sham_level_eV": {"r²SCAN": -0.79, "HSE06": -1.38, "DD-PBE0": -2.4, "HISS": -1.91, "HSE06, relaxed": -1.51}, "formation_energy_eV": {"r²SCAN": 3.94, "HSE06": 3.88, "DD-PBE0": 4.02, "HISS": 4.39, "HSE06, relaxed": 3.86}}], "level_(+2/0)_from_the_conduction_edge_eV": {"r²SCAN": 0.35, "HSE06": 0.17, "DD-PBE0": -0.28, "HISS": -0.06, "HSE06, relaxed": 0.13}, "that_level_with_the_lower_forms_one_hop_away_eV": {"r²SCAN": 0.67, "HSE06": 0.53, "DD-PBE0": 0.09, "HISS": 0.3, "HSE06, relaxed": 0.51}, "stable_charge_at_the_conduction_edge,_before_any_hop": {"r²SCAN": "+2", "HSE06": "+2", "DD-PBE0": "0", "HISS": "0", "HSE06, relaxed": "+2"}, "those_methods_agree_on_it": false, "levels_with_every_charge_at_the_chosen_site_eV": {"(+2/0)": {"r²SCAN": 0.22, "HSE06": 0.05, "DD-PBE0": -0.4, "HISS": -0.19, "HSE06, relaxed": 0.01}, "(+2/+1)": {"r²SCAN": 0.64, "HSE06": 0.53, "DD-PBE0": 0.09, "HISS": 0.31, "HSE06, relaxed": 0.49}, "(+1/0)": {"r²SCAN": -0.21, "HSE06": -0.43, "DD-PBE0": -0.89, "HISS": -0.7, "HSE06, relaxed": -0.48}}, "correlation_energy_U_there,_the_second_electron's_level_less_the_first's_eV": {"r²SCAN": -0.85, "HSE06": -0.97, "DD-PBE0": -0.98, "HISS": -1.01, "HSE06, relaxed": -0.96}, "notes": ["At charge +2, the film doesn't go back once the defect is undone, but in r²SCAN stays 0.17 eV over where it began.", "At charge +1, in r²SCAN, the highest filled level lies over the conduction edge or within 0.6 eV of it, so in a larger cell the band may take its electrons.", "At charge 0, the film doesn't go back once the defect is undone, but in r²SCAN stays 0.17 eV over where it began.", "In DD-PBE0 and HISS, the other charge is the stable one after that hop."], "note_on_the_runs": "A run of rough relaxations has up to four, with the time of all and the steps of the longest.", "run_times": ["rough r²SCAN relaxations of a search, in our DFT code, 6 runs (179 to 180 atoms): 34 to 379 s each on 8 vCPUs (AMD EPYC).", "relaxations with a learned potential, and not DFT, 2 runs (179 atoms): 7 s each on one shared H100.", "rough r²SCAN relaxations of a search, in our DFT code, 40 runs (179 to 180 atoms): 115 to 2,856 s each on 4 vCPUs (AMD EPYC, Intel Xeon).", "r²SCAN relaxation and single point, in our DFT code, 7 runs (179 to 180 atoms): 149 to 3,029 s each on 8 vCPUs (AMD EPYC, Intel Xeon).", "single points in HSE06, DD-PBE0, HISS, with the search for lower states, in our DFT code, 5 runs (179 to 180 atoms): 41 to 94 s each on one H100.", "HSE06 relaxation and single point, in our DFT code, 5 runs (179 to 180 atoms): 24 to 53 s each on one H100.", "the molecule O₂ in each method, in our DFT code (2 atoms): 52 s on one H200.", "r²SCAN force constants by finite differences, in our DFT code (180 atoms): 237 s on 8 vCPUs (AMD EPYC).", "single points in r²SCAN, HSE06, DD-PBE0, HISS, with the search for lower states, in our DFT code (180 atoms): 133 s on one H100.", "single points in HSE06, with the search for lower states, in our DFT code (180 atoms): 40 s on one H100."]}